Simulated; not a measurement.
{"film": "amorphous In–Ga–Zn oxide (In:Ga:Zn = 1:3:6)", "defect": "one added H", "method": "Plane-wave PAW DFT in VASP 6.6.1, with the potentials In_d, Ga_d_GW, Zn, O and H, at 450 eV, in a periodic amorphous cell of about 72 metal atoms, made self-consistent at the one k-point (¼, ¼, ¼). Each run begins with a rough one in PBEsol, which in a charged cell gives a BRMIX warning, as it starts from neutral atoms. Every run is a single point at a structure that r²SCAN relaxed in our DFT code, in a cell that a learned potential had quenched. A defect's structure is a minimum from a search about one site. It needn't be the lowest there, nor its charge the stable one. The cell has one defect for about 100 O, and a uniform background cancels any charge. Its O are matched to the perfect film's by the least movement, which also names any vacant site, and a distance from the defect is from the nearest of that site and its H. The O K edge is the absorption of X-rays by one O's 1s electron, in the dipole approximation, as the mean of three polarisations. The cell is made self-consistent, without spin, with a whole 1s electron or half of one taken from that O and from the cell, in the meta-GGA r²SCAN or LAK. With that density held, the empty levels are found at four special k-points. A line's energy is its level, plus the cost in total energy of the whole hole in the same functional, plus one constant for each method, which puts crystalline ZnO's highest peak at 537.6 eV, the median of seven published spectra, which span 1.1 eV. Lines are Gaussians, 1 eV wide at half height, and there are no vibrations or excitations of a second electron. Everything is for 528 to 548 eV. The edge is where the cross-section first reaches 0.25 Mb, the mean energy is weighted by it, and a peak is a maximum that stands out by 3% of the highest. An initial-state shift is the depth of r²SCAN's 1s level with no hole, less the mean in the perfect cell. For that, the levels of the half of the atoms that lie furthest from the defect are aligned with the perfect cell's. The O is the hydroxyl's, or at a vacancy the one within 4 Å whose level the vacancy changes most, up or down. It's compared with the O at the same site of the perfect film. A film's spectrum would be the mean over all its O. The initial-state shifts aren't corrected for the charged defect's periodic images or background. In, Ga and Zn count as bonded to O within 2.65, 2.35 and 2.5 Å, and to H within 2.45, 2.2 and 2.25, and H to O within 1.3.", "film's_making": "The film is modelled by 8 cubic, periodic and stoichiometric cells of 154 atoms, with no surface and no hydrogen of their own. A learned potential cooled each from a melt, at 10 K/ps from 1,900 to 700 K, at no pressure. r²SCAN relaxed the cells to zero pressure, though a cube keeps a shear stress of about 1 GPa, and aged them: it put a vacancy (neutral, and +2) or a proton at each O, or a hydride beside each metal atom, relaxed, undid that and relaxed again, and kept any form that was over 0.04 eV lower with no O–O or metal–metal bond. A wider search can still find lower ones. A sputtered or ALD film isn't made so, and its structure may differ.", "known_errors": "At three sites in r²SCAN with a whole hole, a 3×3×3 mesh in place of the four k-points changed the cross-section by 1% on average, and moved the edge and peaks by at most 0.1 eV, though a faint peak can come or go. No larger cell was tried, and no second code has repeated a spectrum.", "lab_check": "Six measured peaks of crystalline β-Ga₂O₃, In₂O₃ and Mg(OH)₂ were compared with our nearest ones. On the scale that we had fixed beforehand, from the highest peaks of ZnO and MgO, r²SCAN's with a whole hole were 1.0 eV off on average, or 30% of the peaks' spacing, which misses our bar of 15%. That matched different peaks of MgO, so after seeing the spectra we set the scale here on ZnO alone. On it the miss is 0.5 eV (15%) with a whole hole in either functional, which is no fresh test. Half a hole does as well on the oxides, but gives no separate first peak in the hydroxide. The heights weren't checked, and we found no measured spectrum of a film like these or of a defect.", "series": "O K edges: added H atoms in amorphous In–Ga–Zn oxide (In:Ga:Zn = 1:3:6)", "cell": {"name": "cell 3, site 120", "atoms_with_no_defect": "In7 Ga21 Zn42 O84", "side_Å": 12.53, "film's_density_g/cm³": 5.44}, "charge": "+1", "hydrogen_is": "a hydroxyl", "atoms_within_4_Å_of_the_defect_or_described_below,_by_their_numbers_in_this_cell,_xyz_in_Å": "H 154: 0.00 0.00 0.00; O 111: 0.39 0.86 0.22; Ga 21: -0.65 1.43 1.81; Zn 60: 2.37 0.43 0.16; O 146: 2.02 -1.41 0.59; O 89: -1.94 0.20 1.66; Zn 43: -0.72 2.32 -0.91; O 141: -1.72 1.18 -1.99; Ga 12: 1.17 -2.05 2.13; O 76: -0.63 -2.41 2.16; O 151: -0.98 3.07 0.93; Zn 40: 1.64 -2.87 -0.66; O 70: 3.14 1.10 -1.43; O 84: 0.47 1.78 3.18; Zn 31: -0.91 0.43 -3.54; Zn 37: -3.70 0.22 0.74; Zn 47: -2.16 -1.29 2.85; O 77: 1.30 -2.64 -2.52; O 137: 0.62 3.59 -1.33; O 152: 0.03 -3.89 -0.28; O 130: 1.59 -0.87 3.46; O 102: 0.98 0.95 -3.67; O 120: 3.32 1.13 1.78", "O": "atom 111", "is": "a hydroxyl's O", "neighbours_(and_how_many_O_each_metal_has)": "Ga at 1.99 Å (4 O), Zn at 2.03 Å (4 O), Zn at 2.15 Å (4 O); H at 0.969 Å", "from_the_defect_Å": 0.97, "in_the_perfect_film": "Ga at 1.90 Å (4 O), Zn at 1.92 Å (4 O), Zn at 2.03 Å (4 O), Zn at 2.09 Å (5 O)", "moved_from_there_Å": 0.96, "initial-state_shift_in_r²SCAN_eV": 1.23, "of_which_the_change_from_the_perfect_film_eV": 1.4, "absorption_in_the_perfect_film": {"cross-section_in_Mb_at_every_0.5_eV_from_528_eV": {"r²SCAN, whole hole": "0.00 0.00 0.00 0.00 0.00 0.00 0.02 0.06 0.15 0.31 0.55 0.80 1.00 1.04 0.90 0.79 0.70 0.70 0.80 0.86 0.82 0.77 0.75 0.75 0.74 0.67 0.64 0.60 0.49 0.41 0.38 0.38 0.39 0.38 0.35 0.32 0.29 0.28 0.29 0.32 0.35", "r²SCAN, half a hole": "0.00 0.00 0.00 0.00 0.00 0.02 0.05 0.10 0.19 0.31 0.45 0.63 0.92 1.04 0.98 0.86 0.76 0.75 0.84 0.94 0.96 0.95 0.92 0.98 0.95 0.87 0.84 0.76 0.63 0.56 0.53 0.53 0.52 0.48 0.41 0.36 0.33 0.34 0.37 0.40 0.39", "LAK, whole hole": "0.00 0.00 0.00 0.00 0.00 0.00 0.02 0.08 0.19 0.38 0.62 0.84 0.98 0.96 0.82 0.73 0.67 0.67 0.77 0.82 0.77 0.72 0.71 0.73 0.73 0.65 0.62 0.58 0.47 0.39 0.37 0.36 0.38 0.38 0.35 0.31 0.29 0.28 0.29 0.32 0.34"}, "peaks_in_eV_(and_Mb)": {"r²SCAN, whole hole": "534.3 (1.06), 537.5 (0.86)", "r²SCAN, half a hole": "534.5 (1.04), 538.2 (0.97), 539.6 (0.98)", "LAK, whole hole": "534.2 (1.00), 537.4 (0.82), 539.7 (0.74)"}, "edge_eV": {"r²SCAN, whole hole": 532.34, "r²SCAN, half a hole": 532.28, "LAK, whole hole": 532.18}, "mean_energy_eV": {"r²SCAN, whole hole": 538.72, "r²SCAN, half a hole": 539.09, "LAK, whole hole": 538.67}}, "absorption_with_the_defect": {"cross-section_in_Mb_at_every_0.5_eV_from_528_eV": {"r²SCAN, whole hole": "0.00 0.00 0.00 0.00 0.00 0.00 0.00 0.00 0.00 0.01 0.03 0.11 0.30 0.64 1.04 1.30 1.28 1.13 1.08 1.06 1.02 0.97 1.05 1.08 0.90 0.73 0.65 0.57 0.50 0.46 0.42 0.45 0.50 0.47 0.39 0.35 0.33 0.32 0.32 0.37 0.38", "r²SCAN, half a hole": "0.00 0.00 0.00 0.00 0.00 0.00 0.00 0.00 0.00 0.01 0.02 0.06 0.13 0.27 0.48 0.72 0.90 0.92 0.95 1.11 1.20 1.20 1.30 1.36 1.28 1.17 1.00 0.80 0.68 0.61 0.60 0.65 0.65 0.57 0.51 0.46 0.43 0.42 0.44 0.45 0.45", "LAK, whole hole": "0.00 0.00 0.00 0.00 0.00 0.00 0.00 0.00 0.00 0.02 0.08 0.23 0.50 0.80 1.01 1.10 1.04 1.00 1.07 1.08 0.96 0.85 0.94 1.04 0.90 0.75 0.66 0.60 0.52 0.46 0.43 0.44 0.49 0.45 0.37 0.33 0.32 0.31 0.32 0.36 0.38"}, "peaks_in_eV_(and_Mb)": {"r²SCAN, whole hole": "535.7 (1.33), 539.3 (1.10), 544.1 (0.51)", "r²SCAN, half a hole": "539.4 (1.36), 543.7 (0.66)", "LAK, whole hole": "535.5 (1.10), 537.3 (1.09), 539.4 (1.04), 544.0 (0.49)"}, "edge_eV": {"r²SCAN, whole hole": 533.89, "r²SCAN, half a hole": 534.44, "LAK, whole hole": 533.54}, "mean_energy_eV": {"r²SCAN, whole hole": 539.41, "r²SCAN, half a hole": 540.3, "LAK, whole hole": 539.35}}, "change_from_the_perfect_film_eV": {"edge": {"r²SCAN, whole hole": 1.56, "r²SCAN, half a hole": 2.17, "LAK, whole hole": 1.36}, "mean energy": {"r²SCAN, whole hole": 0.69, "r²SCAN, half a hole": 1.2, "LAK, whole hole": 0.68}}, "run_times": ["r²SCAN ground state, with core levels and field gradients, in VASP, 2 runs (154 to 155 atoms): 355 to 700 s each on 16 vCPUs (AMD EPYC, Intel Xeon).", "r²SCAN single point with a core hole, and its absorption at that density, in VASP, 2 runs (154 to 155 atoms): 1,305 to 2,883 s each on 16 vCPUs (AMD EPYC).", "r²SCAN single point with half a core hole, and its absorption at that density, in VASP, 2 runs (154 to 155 atoms): 2,187 to 2,730 s each on 16 vCPUs (AMD EPYC, Intel Xeon).", "LAK single point with a core hole, and its absorption at that density, in VASP, 2 runs (154 to 155 atoms): 1,316 to 2,086 s each on 16 vCPUs (AMD EPYC, Intel Xeon).", "LAK ground state, with core levels and field gradients, in VASP, 2 runs (154 to 155 atoms): 504 to 636 s each on 16 vCPUs (Intel Xeon)."]}